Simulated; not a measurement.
{"formula": "RbFeTeO6", "space_group": "P312", "property": "orbital make-up of the electronic states", "method": {"name": "r²SCAN+U (U = 2.5 eV on Fe), with Löwdin's projections of the states", "program": "our DFT code", "known_error": "In our tests on eleven compounds of Cr to Ni, VASP's U, which acts on other orbitals than our DFT code's, gave the d states 1 to 9 points more of the valence edge, in one made the lowest empty state another band's, and moved the d states' centre up by up to 0.4 eV and the anion's p down by up to 0.6 in the five where those were compared, while another choice of orbitals often changes a share by 10 to 60% of itself."}, "notes": ["Our DFT code projects the states on free atoms' orbitals, made orthogonal by Löwdin's method, and our own script averages over energy, so counts and shares are approximate.", "A shell's centre is the mean energy of the middle 80% of its filled states, over all its element's atoms, and its marks are the means around their 10% and 90% points. Its count includes its share of the bonds, so a formally empty shell has one too.", "What a shell has below the lowest energy that is counted, as in the 2s bands of N, O and F, is left out, so its count can be short.", "Energies are from the valence-band top, and states are counted down to −12 eV, or −17 for Rb 4p and Te 5s. A shell may have gaps between its marks, so its centre is a mean and needn't be a level. Weight in a distant band can pull a mark far out, and the centre too.", "The U lowers the filled states of the shell that it acts on and raises the empty ones, so these figures depend on its size.", "The shares of the highest filled and the lowest empty state are means over any states that are degenerate with them. Those within 0.3 eV can differ, since a flatter band nearby can outweigh that state.", "The rest of the states lies in shells that aren't named, such as most elements' outer s, or in no orbital, as between the atoms. Most metals' empty p shells aren't projected on, so their neighbours' counts and shares take in part of that weight.", "These states are calculated without spin–orbit coupling, which would split Rb 4p and Te 5p.", "The remaining notes are on the crystal's structure and ground state.", "In our tests on oxides, the gap in r²SCAN with a U missed measured ones by 0.5 eV on average, and was about as often too wide as too narrow.", "r²SCAN+U can choose the wrong magnetic order, or give one to a crystal that really has none."], "caution": "The crystal's structure or ground state is in some doubt; see the notes after the results.", "values": {"filled_shells": {"Rb 4p": {"electrons_per_atom": 6.0, "centre_eV": -7.51, "lower_mark_eV": -7.6, "upper_mark_eV": -7.2}, "Fe 3d": {"electrons_per_atom": 5.6, "centre_eV": -4.87, "lower_mark_eV": -6.3, "upper_mark_eV": -1.7}, "Te 5s": {"electrons_per_atom": 0.7, "centre_eV": -8.69, "lower_mark_eV": -9.1, "upper_mark_eV": -6.9}, "Te 5p": {"electrons_per_atom": 1.2, "centre_eV": -4.57, "lower_mark_eV": -6.0, "upper_mark_eV": -2.5}, "O 2p": {"electrons_per_atom": 4.9, "centre_eV": -1.89, "lower_mark_eV": -5.2, "upper_mark_eV": -0.2}}, "shares_within_0.3_eV_of_the_valence_band_top_percent": {"O 2p": 96, "Fe 3d": 2, "the rest": 2}, "shares_within_0.3_eV_of_the_conduction_band_bottom_percent": {"O 2p": 64, "Fe 3d": 29, "Te 5p": 2, "the rest": 5}, "shares_of_the_highest_filled_state_percent": {"O 2p": 95, "Fe 3d": 3, "the rest": 1}, "shares_of_the_lowest_empty_state_percent": {"O 2p": 63, "Fe 3d": 29, "Te 5p": 3, "the rest": 5}, "other_spins_edge_below_the_valence_band_top_eV": 0.07, "other_spins_edge_above_the_conduction_band_bottom_eV": 0.43, "top_and_bottom_have_opposite_spins": false}, "structure": {"cell": {"a": 5.054, "c": 6.388}, "sites": [["Rb", "1a", 0, 0, 0], ["Fe", "1d", "1/3", "2/3", 0.5], ["Te", "1f", "2/3", "1/3", 0.5], ["O", "6l", 0.0089, 0.3885, 0.3328]], "relaxed_in": "r²SCAN+U (U = 2.5 eV on Fe)", "starting_structure": "a calculated one from the Alexandria database"}, "ground_state": {"method": "r²SCAN+U", "program": "our DFT code", "energy_above_hull_meV_per_atom": 69, "magnetic_order": "ferromagnetic", "kind_of_order_is_decided_in_this_method": false}, "notes_on_the_results": {"notes": ["The highest energy at which Rb 4p holds most of the states is −7.34 eV, and the next band begins 0.85 eV above that.", "The remaining notes are on the crystal's structure and ground state.", "The magnetic order is undecided, since the lowest states are too close to rank with confidence."]}, "run_times": {"this_property": ["Our DFT code, r²SCAN+U single point with density of states (9 atoms, 144 k-points, 1,521-point k-mesh for the density of states, spin-polarised): 49 s on 16 vCPUs (Intel Xeon)."]}}